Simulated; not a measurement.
{"compound": "Y(C11H20NO2)3", "formula": "C33H60N3O6Y", "g_per_mol": 683.8, "ligands_with_charges_guessed_from_their_bond_lengths": {"C11H20NO2": "COCCN=C(C)C=C([O-])C(C)(C)C, bound 2 by 1 N and 1 O, 1 by 1 N and 2 O in the start"}, "crystal": "This packing is hypothetical. The start is the measured structure of Er(C11H20NO2)3 (Nikki L. Edleman et al., 2002, doi:10.1021/ic020299h; COD 4318579), with its Er replaced by Y. A real crystal of the compound, if there is one, may pack or join in another way, which would probably make it less volatile. As it's used here, it's in P-1 and is made of molecules, with 2 C33H60N3O6Y in a primitive cell.", "method": "Plane-wave PAW DFT in VASP 6.6.1, at 520 eV, without spin–orbit coupling. rev-vdW-DF2 relaxed the crystal, with its cell and in its starting symmetry unless a mode at Γ proved clearly unstable, and the free molecule. r²SCAN-D4, r²SCAN+rVV10 and, in all but the dearest crystals, PBE0-D4 are single points on those structures. The compound is taken to stay this crystal and to evaporate whole: melting, other crystal forms, the loss of a ligand and decomposition weren't calculated, so a value doesn't show that it can be sublimed. Each molecule is in a cube that keeps it over 9 Å from its images, with a dipole correction. The crystal's k-mesh is 2×2×1 for its energies, in a primitive cell of 10.0×10.9×18.1 Å, and repeats over at least 10.5 Å for its relaxation. PBE0's exact exchange is cut off at 7 Å in both phases. No larger or smaller molecule was tried in the vapour. Its vibrations weren't calculated, so it has no vapour pressure, and the crystal's stability is untested.", "known_errors": ["In a check against measurements, rev-vdW-DF2 met our marks for enthalpies and temperatures, but missed our mark for changes between like compounds. They're mostly halides, carbonyls, cyclopentadienyls and β-diketonates, with no amide or alkoxide. Some vibrations, single points and gases' shapes were redone after its first scores.", "On 69 measured crystals the enthalpy's mean error was 13% in rev-vdW-DF2, 13% in r²SCAN-D4, 19% in r²SCAN+rVV10 and 11% in PBE0-D4, with biases of +8%, +3%, +17% and +3%. Part of that is the measurements', as two of one compound differ by 13% on average, in the 39 that have several. In rev-vdW-DF2 the change between 92 like pairs was off by 14 kJ/mol (81% of its mean size), with the right sign in 40 of the 53 changes of 10 kJ/mol or more.", "On 29, the kelvins at which a measured pressure is reached were off by 8%, 12%, 8% and 12%, in that order of methods, and the pressures by a mean 1.0, 1.6, 1.0 and 1.7 powers of ten. For the 16 metal-organics, hypothetical packings included, log10 of the calculated pressure over the measured one averaged +1.2, +1.9, +0.1 and +2.4, and 9 M(acac)3's entropies of sublimation were 12 to 20% too high, which r²SCAN+rVV10's high enthalpies offset.", "Hypothetical packings were off by 24% in 25 enthalpies and 15% in 6 temperatures, in rev-vdW-DF2. The worst temperature, ZrBr4's, was off by -44%.", "A second DFT program, our DFT code, repeated 44 early crystals' static energies on the same structures. It differed by a mean 1.5% in r²SCAN+rVV10, but was always lower in rev-vdW-DF2: by 4 to 7% for compounds with carbon, and by up to 18% for halides.", "In small crystals, 680 eV (six tested) or finer grids (five) moved the static energies by 0.6% at most. Another 3 Å on the least vacuum and the mesh's least repeat (eleven) moved them by up to 0.3%, or 2% in SbI3. A larger cell for the vibrations moved six crystals' entropies by up to 1.6%, and their lowest optical modes by up to 7%, but in 39 whose first cell had forces of over 0.04 eV/Å it moved the entropy by up to 6%, and in 17 of those a low mode by 10 to 58%. ", "For a random 30 early molecules of over 35 atoms, a longer search of the gas's shapes, from another seed, gained at most 0.6 kJ/mol (0.3% of the static energy). "], "spin": {"net_unpaired_electrons": "0", "about": "No other spin of the crystal's own molecule was calculated."}, "sublimation": [{"change": "Y(C11H20NO2)3, crystal → Y(C11H20NO2)3, gas", "static_energy_kJ_per_mol": {"rev-vdW-DF2": 185.4, "r²SCAN-D4": 160.0, "r²SCAN+rVV10": 192.0, "PBE0-D4": 146.3, "range": "45.7 kJ/mol, 27% of their mean size"}, "enthalpy_at_298_K_kJ_per_mol_guessed_as_2RT_less": {"rev-vdW-DF2": 180.4, "r²SCAN-D4": 155.0, "r²SCAN+rVV10": 187.1, "PBE0-D4": 141.3, "range": "45.8 kJ/mol, 28% of their mean size"}}], "parts_of_the_first_static_energy_kJ_per_mol": {"parting_the_rigid_molecules_in_rev-vdW-DF2": 205.2, "their_relaxing_in_the_gas_in_rev-vdW-DF2": -19.8, "the_D4_term_of_r²SCAN-D4": 119.6, "the_D4_term_of_PBE0-D4": 186.1}, "in_rev-vdW-DF2": {"mean_bonds_Å": {"relaxed_crystal": {"Y–O": 2.283, "Y–N": 2.475}, "gas": {"Y–O": 2.298, "Y–N": 2.478}}, "crystal": {"density_g_per_cm3": 1.263, "short_contacts_between_molecules_Å": {"C···H": 2.71, "H···H": 2.24, "O···H": 2.59}, "space_group": "P-1", "hall_symbol": "-P 1", "cell_Å_and_degrees": [10.009, 10.876, 18.114, 103.454, 96.289, 107.159], "fractional_sites": "Y 0.1476 0.4339 0.2249; O 0.8723 0.5133 0.4269; O 0.2767 0.1023 0.3403; O 0.3425 0.5626 0.3111; O 0.9491 0.2651 0.1692; O 0.0454 0.5335 0.1518; O 0.2485 0.2611 0.1660; N 0.0651 0.5819 0.3183; N 0.1090 0.2792 0.3123; N 0.3157 0.5103 0.1439; C 0.2927 0.7417 0.3920; C 0.8675 0.1328 0.2521; C 0.2278 0.6778 0.1091; C 0.1402 0.6964 0.3698; C 0.9926 0.1819 0.3119; C 0.3330 0.6147 0.1160; C 0.3848 0.6770 0.3638; C 0.8503 0.1740 0.1857; C 0.0895 0.6323 0.1227; C 0.8099 0.4249 0.4701; C 0.3657 0.0298 0.3110; C 0.0697 0.7926 0.4094; C 0.9792 0.1157 0.3771; C 0.4666 0.6719 0.0859; C 0.1697 0.1202 0.1451; C 0.5957 0.8657 0.4591; C 0.6150 0.7665 0.3231; C 0.5968 0.6298 0.4183; C 0.6873 0.2189 0.0885; C 0.7340 0.9998 0.0613; C 0.5814 0.0515 0.1579; C 0.8301 0.5947 0.0794; C 0.0091 0.7711 0.0417; C 0.9854 0.8030 0.1816; C 0.8363 0.4489 0.3458; C 0.3379 0.2428 0.3499; C 0.9094 0.5445 0.3017; C 0.2323 0.3133 0.3743; C 0.4225 0.4437 0.1426; C 0.3468 0.2938 0.1154; C 0.5471 0.7367 0.3923; C 0.7119 0.1105 0.1244; C 0.9797 0.7005 0.1052; H 0.3395 0.8377 0.4358; H 0.7779 0.0553 0.2607; H 0.2556 0.7622 0.0844; H 0.8527 0.4766 0.5316; H 0.8376 0.3319 0.4554; H 0.6921 0.3973 0.4586; H 0.4737 0.0701 0.3479; H 0.3769 0.0346 0.2515; H 0.3162 0.9249 0.3105; H 0.0235 0.8348 0.3671; H 0.1477 0.8768 0.4544; H 0.9831 0.7414 0.4353; H 0.0625 0.0699 0.3839; H 0.8741 0.0386 0.3663; H 0.9912 0.1904 0.4325; H 0.5638 0.6950 0.1291; H 0.4668 0.7637 0.0707; H 0.4732 0.5999 0.0334; H 0.2447 0.0631 0.1431; H 0.0993 0.0895 0.0880; H 0.1062 0.1026 0.1895; H 0.5692 0.9477 0.4418; H 0.7124 0.8984 0.4779; H 0.5479 0.8507 0.5097; H 0.5833 0.6755 0.2742; H 0.7323 0.8037 0.3400; H 0.5816 0.8436 0.3033; H 0.5635 0.5362 0.3711; H 0.5504 0.6071 0.4682; H 0.7137 0.6644 0.4355; H 0.7783 0.2642 0.0635; H 0.6726 0.3004 0.1326; H 0.5907 0.1747 0.0428; H 0.8305 0.0405 0.0388; H 0.6421 0.9580 0.0126; H 0.7455 0.9174 0.0845; H 0.5680 0.1290 0.2051; H 0.5881 0.9677 0.1808; H 0.4843 0.0126 0.1125; H 0.8002 0.5470 0.1252; H 0.8251 0.5157 0.0274; H 0.7518 0.6431 0.0654; H 0.1135 0.8509 0.0573; H 0.0051 0.7000 0.9863; H 0.9278 0.8188 0.0324; H 0.0916 0.8801 0.2026; H 0.9611 0.7521 0.2268; H 0.9068 0.8541 0.1736; H 0.7188 0.4163 0.3255; H 0.8682 0.3583 0.3337; H 0.3674 0.2606 0.2950; H 0.4368 0.2848 0.3950; H 0.8719 0.4915 0.2395; H 0.8722 0.6320 0.3123; H 0.2025 0.2924 0.4281; H 0.2899 0.4216 0.3882; H 0.4847 0.4693 0.2020; H 0.4994 0.4699 0.1049; H 0.2865 0.2634 0.0554; H 0.4225 0.2380 0.1182"}, "gas": {"Y(C11H20NO2)3": {"search": "The learned potential OrbMol-v2 relaxed 40 shaken starts, with any groups turned, and no other isomer tried. DFT relaxed the shape that it has in the crystal's start, and the potential's lowest. The second ended lower, by 0.3 kJ/mol.", "ligand_atoms_at_bonding_distance": "Y has 3 N and 4 O", "dipole_D": 2.95, "structure_Å": "Y -0.062 -0.232 -0.283; O 1.264 3.166 2.707; O -2.651 -1.622 3.432; O 0.985 -1.901 0.745; O -1.538 1.338 -0.767; O 1.102 0.624 -1.970; O -2.158 -1.663 -0.239; N 1.799 0.858 0.869; N -1.174 0.424 1.893; N -0.099 -1.925 -2.067; C 2.854 -1.062 1.925; C -2.691 2.156 1.124; C 1.150 -0.832 -3.830; C 2.736 0.341 1.637; C -2.094 1.336 2.141; C 0.426 -1.930 -3.279; C 2.065 -2.093 1.440; C -2.404 2.141 -0.234; C 1.462 0.358 -3.181; C 0.452 4.060 3.453; C -3.289 -2.888 3.435; C 3.824 1.203 2.253; C -2.605 1.603 3.547; C 0.305 -3.140 -4.192; C -3.465 -1.160 0.088; C 3.647 -3.780 2.573; C 2.795 -4.129 0.245; C 1.238 -4.334 2.210; C -4.120 4.026 -0.588; C -1.953 3.962 -1.850; C -3.743 2.264 -2.330; C 3.609 1.597 -3.046; C 1.511 2.772 -3.797; C 2.657 1.151 -5.319; C 0.911 3.166 1.322; C -1.261 -1.732 3.110; C 1.866 2.284 0.534; C -0.640 -0.346 3.019; C -0.809 -3.101 -1.581; C -2.228 -2.715 -1.218; C 2.448 -3.571 1.642; C -3.074 3.106 -1.226; C 2.305 1.453 -3.858; H 3.709 -1.333 2.538; H -3.434 2.869 1.474; H 1.509 -0.964 -4.847; H 0.731 3.953 4.510; H -0.622 3.828 3.331; H 0.618 5.110 3.138; H -4.351 -2.721 3.659; H -2.856 -3.557 4.205; H -3.195 -3.387 2.450; H 3.393 2.079 2.757; H 4.521 1.569 1.480; H 4.408 0.623 2.978; H -3.387 2.373 3.533; H -1.797 1.955 4.208; H -3.015 0.685 3.992; H 0.784 -4.026 -3.746; H 0.789 -2.944 -5.155; H -0.748 -3.398 -4.388; H -4.112 -1.995 0.410; H -3.910 -0.664 -0.792; H -3.346 -0.445 0.905; H 4.560 -3.312 2.176; H 3.845 -4.859 2.680; H 3.455 -3.373 3.579; H 1.953 -3.994 -0.450; H 3.029 -5.204 0.313; H 3.671 -3.610 -0.176; H 0.351 -4.192 1.576; H 0.994 -3.985 3.226; H 1.462 -5.412 2.263; H -4.942 3.453 -0.130; H -4.557 4.678 -1.361; H -3.676 4.675 0.183; H -1.458 4.579 -1.081; H -2.371 4.637 -2.615; H -1.196 3.319 -2.320; H -4.569 1.661 -1.918; H -3.011 1.587 -2.794; H -4.159 2.923 -3.109; H 4.203 0.670 -3.093; H 3.389 1.809 -1.990; H 4.220 2.419 -3.453; H 0.576 2.694 -4.375; H 1.250 3.024 -2.759; H 2.111 3.594 -4.219; H 1.755 1.034 -5.939; H 3.267 0.239 -5.413; H 3.244 1.987 -5.734; H 0.978 4.200 0.918; H -0.134 2.824 1.204; H -1.145 -2.268 2.149; H -0.740 -2.318 3.896; H 1.576 2.382 -0.527; H 2.887 2.691 0.623; H -0.756 0.165 3.988; H 0.442 -0.486 2.863; H -0.303 -3.462 -0.666; H -0.854 -3.942 -2.291; H -2.775 -2.344 -2.107; H -2.783 -3.572 -0.789"}}}, "run_times": ["r²SCAN single point on a molecule, to choose its spin, in VASP (103 atoms): 111 s on 32 vCPUs (AMD EPYC).", "rev-vdW-DF2 relaxation of a crystal and its cell in VASP (206 atoms): 1,755 s on 32 vCPUs (AMD EPYC).", "single points on a crystal, up to r²SCAN+rVV10, in VASP (206 atoms): 633 s on 32 vCPUs (AMD EPYC).", "single points on a crystal, up to PBE0, in VASP (206 atoms): 5,339 s on 32 vCPUs (AMD EPYC).", "rev-vdW-DF2 single point on a molecule in its crystal's shape, in VASP (103 atoms): 180 s on 32 vCPUs (AMD EPYC).", "a search of a molecule's shapes, with the learned potential OrbMol-v2 (103 atoms): 788 s on 8 vCPUs (AMD EPYC).", "rev-vdW-DF2 relaxation of a molecule in VASP, 2 runs (103 atoms): 1,263 to 2,441 s each on 32 vCPUs (AMD EPYC, Intel Xeon).", "single points on a molecule, up to r²SCAN+rVV10, in VASP (103 atoms): 853 s on 32 vCPUs (AMD EPYC).", "single points on a molecule, up to PBE0, in VASP (103 atoms): 2,890 s on 32 vCPUs (AMD EPYC)."]}